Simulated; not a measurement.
{"formula": "BaAg2SiTe2S2", "space_group": "Fmm2", "property": "relaxed structure and formation energy", "method": {"name": "r²SCAN+rVV10", "program": "dft"}, "notes": ["A learned potential took the relaxation's first steps, and DFT finished it. No distortion of lower symmetry was looked for, except any that an order of spins or orbitals brings, so the crystal may be unstable against one.", "The values with spin–orbit coupling rest on a further run, with no atom moved. All the others leave it out.", "The hull is built from a list of measured and predicted phases of these elements, in the same method. Most of those were relaxed by a learned potential and then loosely by DFT, which in a few left the potential's cell as it was.", "In our tests the cohesive energies of 22 transition metals missed by 0.4 eV per atom on average, and a compound carries its elements' errors in proportion.", "The formation energy is relative to fcc Ag, bcc Ba, diamond Si, trigonal Te and orthorhombic S₈.", "Our list of phases has no other structure of this formula, so none was compared.", "r²SCAN+rVV10 puts Cu's and Ag's filled d levels too high, so such a compound's gap is typically 0.6 to 1.1 eV too narrow, and can close."], "values": {"formation_energy_eV_per_atom": -0.812, "energy_above_hull_meV_per_atom": 82, "cohesive_energy_eV_per_atom": 3.88, "band_gap_eV": 1.19, "gap_is_direct": false, "least_direct_gap_eV": 1.21, "density_g_per_cm3": 5.4, "volume_Å3_per_atom": 26.91, "magnetic_order": "none", "formation_energy_with_spin_orbit_eV_per_atom": -0.807, "band_gap_with_spin_orbit_eV": 1.18, "least_direct_gap_with_spin_orbit_eV": 1.2, "dimensions_of_bonding": 3, "is_polar": true, "nearest_neighbours_Å": {"Si–S": 2.11, "Si–Te": 2.52, "Ag–Te": 2.75, "Ba–S": 3.32}, "neighbours": {"Ag": "2 Te at 2.75 Å and 2 S at 2.78 Å [AgTe₂S₂, with angles of 94, 132 and 161°]", "Ba": "4 S (2 at 3.32 and 2 at 3.36 Å) and 4 Te (2 at 3.48 and 2 at 3.60 Å) [BaS₄Te₄ triangular dodecahedron]", "Si": "2 S at 2.11 Å (115° apart) and 2 Te at 2.52 Å [SiS₂Te₂ tetrahedron, angles 108 to 115°]", "Te": "1 Si at 2.52 Å, 2 Ag at 2.75 Å and 2 Ba at 3.48 and 3.60 Å", "S": "1 Si at 2.11 Å, 2 Ag at 2.78 Å and 2 Ba at 3.32 and 3.36 Å"}, "shortest_distances_of_other_pairs_Å": {"Ba–Si": 3.93, "Ag–Si": 3.94}, "lowest_mixture_of_other_formulas": [{"formula": "Ba2SiTe2S2", "space_group": "P2_1/m", "share_of_atoms": 0.328, "formation_energy_eV_per_atom": -1.634, "structure_is_from": "OQMD"}, {"formula": "BaSi2S5", "space_group": "Fd-3m", "share_of_atoms": 0.25, "formation_energy_eV_per_atom": -1.289, "structure_is_by_analogy": true}, {"formula": "Ag8SiTe6", "space_group": "Pmn2_1", "share_of_atoms": 0.234, "formation_energy_eV_per_atom": -0.085, "structure_is_from": "Alexandria"}, {"formula": "Ag2Te", "space_group": "P2_1/c", "share_of_atoms": 0.188, "formation_energy_eV_per_atom": -0.081, "structure_is_from": "the Materials Project"}], "energy_above_that_mixture_meV_per_atom": 82}, "structure": {"cell": {"a": 9.722, "b": 10.676, "c": 8.297}, "sites": [["Ag", "8b", 0.25, 0.25, 0], ["Ba", "4a", 0, 0, 0.2184], ["Si", "4a", 0, 0, 0.6915], ["Te", "8c", 0, 0.1939, 0.8641], ["S", "8d", 0.1835, 0, 0.5553]], "relaxed_in": "r²SCAN+rVV10", "before_relaxation": {"source": "a calculated one from the Open Quantum Materials Database", "space_group": "Fmm2", "cell": {"a": 9.911, "b": 10.738, "c": 8.505}, "sites": [["Ag", "8b", 0.25, 0.25, 0], ["Ba", "4a", 0, 0, 0.2289], ["Si", "4a", 0, 0, 0.7001], ["Te", "8c", 0, 0.1922, 0.8759], ["S", "8d", 0.1806, 0, 0.5656]]}}, "notes_on_the_results": {"notes": ["Through its 2 Te and 2 S, Ag shares edges with 4 Ba, and corners with 4 Ag (Ag–Te/S–Ag 125 to 147°) and 4 Si. Through its 4 Te and 4 S, Ba shares edges with 8 Ag and 2 Si, and corners with 8 Ba and 4 Si. Through its 2 Te and 2 S, Si shares edges with 2 Ba, and corners with 8 Ag and 4 Ba.", "No moments survive from a start with parallel spins.", "The band gap is indirect, from the zone-boundary point k = (0, 0, 1) to Γ. The least direct gap lies at the zone-boundary point k = (0, 0, 1). Here k is in the reciprocal axes of the conventional cell."], "on_the_method": {"known_error": "On compounds with a large volume per atom in our tests, it missed measured formation enthalpies by 0.06 eV per atom and volumes by 1.7% on average. Its competing phases and elements may have used any of our builds. Put on one zero, their energies agreed within 0.13 meV per atom in nine of ten, but about one magnetic run in fifty ended in another state."}}, "run_times": {"relaxation_and_ground_state": ["The learned potential PET-MAD, first guess at the structure, which DFT may not use (8 atoms): 13 s on 4 vCPUs (AMD EPYC).", "r²SCAN+rVV10 single point, 3 runs (8 atoms): from 12 s (3×3×3 k-mesh) to 31 s (192 k-points) on 4 vCPUs (Intel Xeon), summing to 65 s.", "r²SCAN+rVV10 relaxation (8 atoms, 4×4×4 k-mesh, 7 steps): 42 s on 4 vCPUs (Intel Xeon).", "r²SCAN+rVV10 single point with band energies, 2 runs (8 atoms, 4×4×4 k-mesh): 22 s (bands at 8 k-points) and 51 s (bands at 66 k-points) on 4 vCPUs (Intel Xeon).", "r²SCAN+rVV10+SOC single point with band energies (8 atoms, 3×3×3 k-mesh, bands at 10 k-points): 9 s on 16 vCPUs (Intel Xeon).", "Together these used 15 vCPU-minutes."]}}